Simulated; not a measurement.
{"formula": "Ni3PtSi4", "space_group": "Pm", "property": "surface energy and work function", "of": {"face": "(0 0 1)", "terminations": ["Si, with Ni at 0.58 Å, Ni at 1.22 Å, Si at 1.77 Å and Si at 2.69 Å beneath it as cut", "Si, with Pt at 0.65 Å beneath it as cut"]}, "method": {"name": "r²SCAN on a slab", "program": "dft", "known_error": "In our r²SCAN tests, work functions were 0.2 eV too low on average and up to 0.7 (37 faces of 16 crystals), and five elements' mean surface energies within 21% of measurement; compounds' are untested."}, "notes": ["The slab has no spin, so any moment that Ni would take up at the face is left out.", "The surface stress is rough: in our test on one face of a metal, it went from 0.8 to 1.9 N/m with the mesh and the thickness.", "The cut breaks 16.8 Ni–Si (2.33 to 2.50 Å), 11.2 Ni–Pt (2.78 Å), 11.2 Si–Si (2.64 Å) and 5.6 Pt–Si (2.37 Å) bonds per nm², for the two new faces together.", "The slab's two sides differ, so its energy and stress are their means, and any pair of numbers is in the order of the terminations.", "The slab is bare and stoichiometric. A learned potential (PET-OMat) chose its cut and starting positions, from which r²SCAN relaxed it, with its middle held. A reconstruction may have been missed, and no other thickness was tried.", "The values leave out spin–orbit coupling."], "structure": {"cell": {"a": 5.222, "b": 3.413, "c": 5.712, "beta": 90.22}, "sites": [["Ni", "1a", 0, 0, 0], ["Ni", "1a", 0.4937, 0, 0.8878], ["Ni", "1b", 0.5074, 0.5, 0.5102], ["Pt", "1b", 0.007, 0.5, 0.3851], ["Si", "1a", 0.3389, 0, 0.2704], ["Si", "1a", 0.8146, 0, 0.6292], ["Si", "1b", 0.1911, 0.5, 0.7905], ["Si", "1b", 0.6756, 0.5, 0.1011]], "relaxed_in": "r²SCAN", "starting_structure": "a guess, made by putting other elements into another crystal's structure, and relaxing or resizing it with learned potentials", "slab": {"atoms": 48, "thickness_A": 17.1, "surface_cell": {"a": 5.22, "b": 6.83, "gamma": 90.0}}}, "values": {"mean_surface_energy_J_per_m2": 1.76, "work_function_eV": [4.54, 4.79], "mean_tensile_surface_stress_averaged_over_directions_N_per_m": 0.7, "outer_atoms_move_out_from_slab_middle_A": [{"Si": {"least": -0.45, "greatest": -0.07}}, {"Si": {"least": -0.07, "greatest": 0.07}}]}, "ground_state": {"method": "r²SCAN", "program": "dft", "energy_above_hull_meV_per_atom": 8, "magnetic_order": "none"}, "notes_on_the_results": {"notes": ["Relaxing forms new Si–Si bonds of 2.42 Å in place of severed ones, and doubles the face's cell.", "Another cut of this face gives 1.74 J/m², as the mean of its two sides."]}, "run_times": {"this_property": ["The learned potential PET-OMat, first guess at the structure, which DFT may not use (8 atoms): 10 s on 4 vCPUs (AMD EPYC).", "The learned potential PET-OMat, screening and relaxations of candidate slabs, 3 runs (at most 112 atoms): from 46 s (1 face) to 3.9 min (15 faces) on 16 vCPUs (AMD EPYC), summing to 5.7 min.", "r²SCAN relaxation in a fixed cell, 5 runs (cell with vacuum): from 40 s (24 atoms, 77 k-points, 5 steps) to 2.3 min (48 atoms, 42 k-points, 8 steps) on 16 vCPUs (AMD EPYC), summing to 7.0 min.", "r²SCAN single point, 8 runs: from 27 s (8 atoms, 2,080 k-points) to 3.4 min (48 atoms, 88 k-points, cell with vacuum) on 16 vCPUs (AMD EPYC), summing to 11 min.", "Together these used 6.3 vCPU-hours.", "These runs were for 5 cuts of its faces together."]}}